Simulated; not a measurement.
{"formula": "Tm(SO4)(OH)", "space_group": "P2_1/c", "property": "relaxed structure and formation energy", "method": {"name": "r²SCAN", "program": "our DFT code", "known_error": "On compounds of trivalent lanthanides with 4f in the core in our tests, it missed measured volumes by 1.5% and five formation enthalpies by 0.1 eV per atom on average. Its competing phases and elements may have used any of our builds. Put on one zero, their energies agreed within 0.13 meV per atom in nine of ten, but about one magnetic run in fifty ended in another state."}, "notes": ["The hull is built from a list of measured and predicted phases of these elements, in the same method. Most of those were relaxed by a learned potential and then loosely by DFT, which in a few left the potential's cell as it was.", "A label such as Tm1 counts that element's sites, in the structure's order.", "Our list of phases has no other structure of this formula, so none was compared.", "Tm is calculated as trivalent, with its 4f electrons held in the core, so their moment and levels are left out. Its PAW file is pslibrary's, regenerated with an added f projector that was set by agreement with VASP.", "Holding 4f in the core leaves false steps in formation energy from one lanthanide to the next. In our tests against measurement, and relative to La₂O₃, the sesquioxides in plain r²SCAN are bound too weakly by 0.4 eV for each Pr, 0.25 for Nd and 0.1 for Sm, and too strongly by up to 0.1 for Tb to Er and 0.2 for Tm. Gd's and Lu's, with 4f in the valence, are 0.15 and 0.2 too weak on that scale. The steps are smaller in alloys. The energy above the hull mostly cancels these steps. A frozen 4f shell overstates the lanthanides' contraction. In our r²SCAN tests against measured cells, insulators' volumes were typically 2% too large with Pr or Nd and 1 to 2% too small with Dy to Tm, against 0.5% too large with Y, La or Lu. Tm's empty 4f level may really lie below the conduction band, and narrow the gap.", "The gap in r²SCAN is usually too narrow, unless a real 4f level lies inside it."], "values": {"formation_energy_eV_per_atom": -2.315, "energy_above_hull_meV_per_atom": 0, "band_gap_eV": 6.54, "gap_is_direct": true, "least_direct_gap_eV": 6.54, "density_g_per_cm3": 5.5, "volume_Å3_per_atom": 10.65, "magnetic_order_without_4f_moments": "none", "dimensions_of_bonding": 3, "is_polar": false, "nearest_neighbours_Å": {"H–O": 0.97, "S–O": 1.46, "Tm–O": 2.2}, "neighbours": {"Tm1 and Tm2": "8 O (7 at 2.20 to 2.40 and 1 at 2.70 Å) [more O from 3.36 Å]", "H1": "1 O at 0.97 Å, facing 1 O at 2.12 Å (O–H···O 110°)", "H2": "1 O at 0.97 Å, facing 1 O at 2.30 Å (O–H···O 164°)", "S1 and S2": "4 O at 1.46 to 1.50 Å", "O1 and O9": "1 H at 0.97 Å and 3 Tm at 2.27 to 2.34 Å", "O2, O4, O6, O7, O8 and O10": "1 S at 1.46 to 1.48 Å and 1 Tm at 2.20 to 2.27 Å", "O3 and O5": "1 S at 1.49 to 1.50 Å and 2 Tm (1 at 2.36 to 2.40 and 1 at 2.70 Å)"}, "shortest_distances_of_other_pairs_Å": {"Tm–Tm": 3.6}, "lowest_mixture_of_other_formulas": [{"formula": "Tm2(SO4)3", "space_group": "Pbcn", "share_of_atoms": 0.708, "formation_energy_eV_per_atom": -2.352, "structure_is_from": "the Materials Project"}, {"formula": "Tm(OH)3", "space_group": "P6_3/m", "share_of_atoms": 0.292, "formation_energy_eV_per_atom": -2.136, "structure_is_from": "the Materials Project"}], "energy_above_that_mixture_meV_per_atom": -26}, "measured": ["Measured at 100 K: a = 7.906 Å, b = 10.810 Å, c = 10.895 Å and β = 132.55° (Zehnder et al., Inorganic Chemistry, 2011; COD 4324287). The relaxed volume is 0.7% smaller. In the measured cell, the relaxed fractional coordinates put every atom but H within 0.05 Å of its measured place, and every H within 0.14 Å. A measured place of H is often rough, above all where it was found with X-rays, which hardly see H and put it too near the atom that it is bonded to.", "Measured: volume 10.72 Å³/atom (100 K, diffraction)."], "structure": {"cell": {"a": 7.862, "b": 10.849, "c": 10.793, "beta": 132.26}, "sites": [["Tm", "4e", 0.214, 0.0624, 0.3725], ["Tm", "4e", 0.2781, 0.5731, 0.5905], ["H", "4e", 0.0411, 0.1186, 0.8775], ["H", "4e", 0.448, 0.5866, 0.1416], ["S", "4e", 0.1347, 0.1688, 0.6357], ["S", "4e", 0.4117, 0.6923, 0.3673], ["O", "4e", 0.0311, 0.5432, 0.6305], ["O", "4e", 0.0497, 0.593, 0.9007], ["O", "4e", 0.1003, 0.2009, 0.1602], ["O", "4e", 0.1231, 0.1696, 0.494], ["O", "4e", 0.2333, 0.6275, 0.354], ["O", "4e", 0.3166, 0.7421, 0.2041], ["O", "4e", 0.3579, 0.1214, 0.7849], ["O", "4e", 0.4037, 0.1054, 0.0741], ["O", "4e", 0.4858, 0.011, 0.358], ["O", "4e", 0.5004, 0.7053, 0.9858]], "relaxed_in": "r²SCAN", "before_relaxation": {"source": "a measured one from the Crystallography Open Database", "space_group": "P2_1/c", "cell": {"a": 7.906, "b": 10.81, "c": 10.895, "beta": 132.55}, "sites": [["Tm", "4e", 0.2123, 0.0616, 0.3719], ["Tm", "4e", 0.2764, 0.575, 0.5896], ["H", "4e", 0.0267, 0.1272, 0.8657], ["H", "4e", 0.4601, 0.5934, 0.1474], ["S", "4e", 0.1349, 0.1704, 0.6346], ["S", "4e", 0.409, 0.6906, 0.3668], ["O", "4e", 0.03, 0.5459, 0.6305], ["O", "4e", 0.0468, 0.5937, 0.9011], ["O", "4e", 0.0971, 0.1987, 0.1564], ["O", "4e", 0.1234, 0.1707, 0.4936], ["O", "4e", 0.228, 0.6265, 0.351], ["O", "4e", 0.3181, 0.7384, 0.2045], ["O", "4e", 0.3575, 0.125, 0.7846], ["O", "4e", 0.4062, 0.1039, 0.0712], ["O", "4e", 0.485, 0.0117, 0.3572], ["O", "4e", 0.4945, 0.7054, 0.9821]]}}, "notes_on_the_results": {"notes": ["DFT reaches this structure both by itself and after a learned potential has taken the relaxation's first steps. No distortion of lower symmetry was looked for, except any that an order of spins or orbitals brings, so the crystal may be unstable against one.", "Through its 8 O, each Tm shares a face with 1 Tm, edges with 2 Tm, and corners with 1 Tm and 5 S. Through its 4 O, each S shares corners with 5 Tm.", "The formation energy is relative to hcp Tm (taken without spin, though weak 5d moments would lower that metal by about 25 meV per atom in r²SCAN with 4f frozen), H₂ molecules, orthorhombic S₈ and O₂ molecules.", "The relaxed crystal is itself among the listed phases, one from the Materials Project, and the Materials Project or the COD lists a sample in its space group.", "No moments survive from a start with parallel spins.", "The band gap is direct, at Γ."]}, "run_times": {"relaxation_and_ground_state": ["The learned potential PET-OMat, first guess at the structure, which DFT may not use (64 atoms): 19 s on 4 vCPUs (AMD EPYC).", "Our DFT code, r²SCAN single point, 3 runs (64 atoms): from 18 s (16 k-points, spin-polarised) to 29 s (60 k-points) on 16 vCPUs (AMD EPYC), summing to 66 s.", "Our DFT code, r²SCAN relaxation, 2 runs (64 atoms): 18 s (8 k-points, 6 steps) and 29 s (16 k-points, 9 steps) on 16 vCPUs (AMD EPYC).", "Our DFT code, r²SCAN single point with band energies, 2 runs (64 atoms, 16 k-points): 16 s (bands at 11 k-points) and 44 s (bands at 68 k-points) on 16 vCPUs (AMD EPYC).", "Together these used 47 vCPU-minutes."]}}